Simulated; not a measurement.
{"formula": "Bi2Te3", "space_group": "R-3m", "property": "the elastic constants, and the bulk, shear and Young's moduli", "method": {"name": "small strains, starting from the crystal as relaxed in optB86b-vdW", "program": "VASP 6.6.1", "run_in": "optB86b-vdW", "as_run": ["VASP strained the relaxed crystal, in optB86b-vdW."], "by_quantity": ["bulk modulus: optB86b-vdW, Hill's mean"], "in_general": "The cell is strained slightly along each independent direction, its atoms are relaxed, and the elastic constants are read from the stresses, in the ground state's own method and magnetic order. The moduli are Hill's means for a dense polycrystal at 0 K. They say how a perfect crystal gives at first, and nothing of when it yields or breaks. Our DFT code, VASP or ABINIT gives the forces and stresses, and our own scripts fit the constants to them. Outside our DFT code they also relax the atoms, and they correct VASP's stress for its cutoff."}, "notes": ["VASP strained the relaxed crystal, in optB86b-vdW."], "caution": "Some of these results are doubtful; see the notes after them.", "structure": {"cell": {"a": 4.413, "c": 31.162}, "sites": [["Bi", "6c", 0, 0, 0.399], ["Te", "3a", 0, 0, 0], ["Te", "6c", 0, 0, 0.2122]], "relaxed_in": "optB86b-vdW", "starting_structure": "a measured one from the Crystallography Open Database"}, "values": {"bulk_modulus_in_GPa": 29, "shear_modulus_in_GPa": 18, "Young's_modulus_in_GPa": 45}, "notes_on_the_results": {"notes": ["Elastic constants in GPa (atoms relaxed under strains of about 1%, x along a and y in the plane of a and b): C₁₁ = 65.8, C₁₂ = 16.8, C₁₃ = 19.1, C₃₃ = 32.2, C₄₄ = 22.5, C₁₄ = −12.0.", "A polycrystal, by Hill's mean: bulk modulus 28.8 GPa, shear modulus 18.3 GPa, Young's modulus 45.3 GPa, Poisson's ratio 0.24. The crystal is so anisotropic that the mean is only a rough guide, since Reuss's and Voigt's bounds put the shear modulus between 15.4 and 21.2 GPa."]}, "run_times": {"this_calculation": ["The learned potential PET-OMat, finite-difference Hessian to precondition DFT's relaxation, 5 runs (5 atoms): 9 s each on 4 vCPUs (AMD EPYC), summing to 45 s.", "VASP, optB86b-vdW relaxation in a fixed cell for the elastic constants, 5 runs (5 atoms, 15×15×15 k-mesh, 3 steps): 6.0 to 41 min each on 16 vCPUs (AMD EPYC), summing to 2.3 h.", "VASP, optB86b-vdW single point for the elastic constants (5 atoms, 15×15×15 k-mesh): 3.3 min on 16 vCPUs (AMD EPYC).", "Together these used 38 vCPU-hours."]}}